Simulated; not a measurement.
{"material": "amorphous SiO₂/largely crystalline HfO₂ with an oxide layer of 50% In and 50% La, at 10.9×10¹⁴ cations/cm²", "family": "thinner and thicker dipole layers between amorphous silica and largely crystalline hafnia", "design": {"dopant": "In", "codopant": "La", "share": 50, "cations": 12}, "added_cations_1e14_per_cm2": {"In": 5.44, "La": 5.44}, "method": "Learned potentials made this structure. NEP89 quenched the two films, and PET-MAD relaxed them, and then, with every mass set to 25 u, melted the middle of the stack at 5000 K, held it at 3200 K for 4.5 ps, cooled it to 1400 K in 9 ps and then to 100 K, and relaxed it. r²SCAN at 500 eV (PAW, Γ point, dipole correction) then relaxed it for up to 12 steps, towards 0.12 eV/Å. Atoms tagged 0 stayed where the potentials put them, and those tagged 2 moved as one body. The undoped stacks' and crystalline oxides' values were calculated beforehand in the DFT code, with the same PAW files. A threshold shift is the vacuum step of a blank, which is the same stack with a layer of HfO₂, less this stack's. The blank's layer has as many cations as this one. What HSE06 adds to the blank is taken from a blank with eight. No cell was tested for whether bonds still join the silica to the hafnia.", "check_against_measurements": "At this dose the method failed its check. With La, Al and Y, mean shifts from the blank were 0.37 V off, where predicting no shift gives 0.29, though the three came out in the measured order. From the stack with no layer, which wasn't the check's zero, they were 0.20 V off. The measured values were interpolated or scaled from other doses, and the other elements and quantities are unchecked at this one. No measured shift was compared for In. Measured with La alone, in other stacks: −55 mV for each 10¹⁴/cm² (Suarez-Segovia et al., IEEE Electron Device Letters), and −0.35 V from a cap of unknown dose (Sato et al., VLSI Symposium 2008).", "limits": "There is no silicon channel, gate metal or fixed charge, and the layer was put at the interface by hand. The potentials have no explicit long-range electrostatics. PET-MAD's energies favour large dipoles more than r²SCAN's do, so it probably exaggerates differences between layers. The slab's free faces can set its gap. The melt's height is fixed by an assumed volume for each oxide, which the added thickness mostly repeats.", "note": "This is one small glass. Its step scatters from glass to glass by 0.6 to 1.2 V, depending on the layer, so only the mean of many is a prediction. A state's shares are as the DFT code divides it among the atoms, and another division would give other shares.", "zero_of_the_shifts": "The blank only adds HfO₂ to HfO₂, which should shift nothing, yet its vacuum step lies 0.41 ± 0.05 V from that of the stack with no layer, for an unknown cause. So the zero of these shifts is unsure by about that much, and those from the blank were mostly more negative than the measured ones.", "threshold_shift_of_all_cells_V": {"mean": -0.712, "standard_error": 0.066, "cells": 126, "mean_from_the_stack_with_no_layer": -0.309}, "r2SCAN": {"vacuum_step_hafnia_less_silica_eV": -1.815, "slab_gap_eV": 2.802, "highest_filled_state_shares": {"Si": 0.0, "O": 0.93, "Hf": 0.01, "In": 0.04, "La": 0.03}, "lowest_empty_state_shares": {"Si": 0.03, "O": 0.53, "Hf": 0.03, "In": 0.38, "La": 0.03}, "threshold_shift_V": 0.128, "largest_force_left_eV_per_angstrom": 0.468, "dopants": {"In": {"effective_coordination_number": 4.6, "oxygen_bond_angstrom": 2.12, "share_of_its_oxygens_on_Si": 0.5, "share_of_its_oxygens_on_Hf": 0.32}, "La": {"effective_coordination_number": 5.68, "oxygen_bond_angstrom": 2.46, "share_of_its_oxygens_on_Si": 0.36, "share_of_its_oxygens_on_Hf": 0.39}}, "Si_O_Si_bridges": 41, "oxygens_on_one_Si": 14, "O_O_bonds": 0}, "structure_from_the_learned_potentials": {"cell_angstrom": [10.5, 10.5, 30.0], "elements": "Si O Si O O O O O O Si O O O O Si Si O Si O Si O O O O Si O Si Si O O Si O O Si Si Si O O O Si O Si O O O Si Si Si Si O O O O O O O O O O O Si Si O O Si O O Si O O O O Hf O O O O O O O O O O O Hf Hf Hf O Hf O O O O O Hf Hf O O Hf O Hf O O O Hf O O O O Hf Hf O O Hf O O O O Hf Hf O O Hf Hf O O Hf O O Hf O O O Hf Hf O O O Hf O Hf O Hf O O O O O O O In O O La O O La In La O O O In In La La O O In O La O O In", "tags": "111010101100101011100001100001100000100110101101111001101110001000011100111121222112111212221112212122221211222122212111211211122111122112212222111111111111111111111111111111", "positions_angstrom": [[6.171, 9.769, 10.65], [1.006, 9.442, 11.604], [2.802, 8.574, 17.529], [9.895, 1.526, 5.935], [7.818, 7.269, 11.614], [2.95, 8.216, 5.213], [2.011, 8.414, 18.983], [3.954, 6.67, 8.638], [8.9, 2.484, 12.318], [6.323, 8.98, 13.771], [7.539, 0.433, 5.166], [5.524, 9.154, 5.138], [2.141, 7.131, 11.313], [8.316, 4.594, 7.578], [1.55, 8.513, 10.446], [4.426, 3.384, 8.461], [2.263, 4.455, 11.569], [7.219, 4.477, 8.817], [1.958, 2.287, 10.188], [0.412, 2.685, 6.478], [1.203, 8.597, 7.124], [1.874, 0.763, 8.102], [1.94, 2.366, 6.062], [6.882, 5.748, 9.776], [6.765, 6.097, 11.378], [10.326, 4.081, 5.913], [7.068, 9.426, 5.608], [8.041, 10.284, 8.208], [0.317, 2.795, 8.107], [5.398, 8.552, 9.888], [2.221, 2.823, 11.685], [9.375, 7.399, 7.158], [2.1, 6.208, 6.707], [9.219, 7.242, 5.541], [4.06, 9.236, 5.867], [2.875, 1.327, 6.912], [10.424, 5.76, 11.53], [3.12, 4.274, 8.132], [8.546, 5.795, 5.216], [7.688, 3.213, 11.554], [5.137, 0.53, 10.637], [1.636, 7.568, 5.934], [7.513, 7.861, 14.187], [5.764, 4.244, 8.107], [7.726, 3.346, 9.917], [4.956, 2.028, 11.22], [8.265, 1.59, 6.043], [4.153, 8.27, 8.887], [1.364, 5.655, 10.92], [4.646, 3.027, 10.006], [10.247, 0.953, 9.914], [0.289, 7.352, 5.008], [3.415, 0.221, 5.868], [7.457, 4.732, 12.19], [2.843, 8.929, 9.589], [9.588, 9.929, 7.872], [5.338, 6.236, 12.155], [7.514, 10.103, 9.748], [6.644, 10.136, 14.897], [7.849, 1.303, 7.622], [10.303, 8.498, 7.922], [2.657, 5.803, 8.182], [1.481, 5.759, 9.295], [7.112, 9.356, 7.24], [8.732, 4.411, 6.034], [4.313, 8.902, 7.419], [8.168, 8.371, 5.007], [0.919, 1.66, 9.104], [10.121, 8.011, 15.883], [0.252, 8.175, 9.473], [4.19, 2.051, 7.558], [7.878, 3.098, 5.542], [4.582, 9.995, 19.719], [2.609, 5.843, 19.396], [1.576, 7.883, 14.161], [7.805, 10.162, 17.414], [0.79, 4.295, 24.992], [4.284, 5.901, 21.344], [4.292, 4.296, 24.992], [0.791, 9.545, 24.993], [9.543, 1.886, 22.983], [4.377, 0.73, 21.313], [2.586, 0.491, 19.404], [7.791, 9.544, 24.992], [7.925, 10.197, 19.391], [4.198, 4.565, 19.666], [5.894, 7.17, 20.84], [4.293, 9.544, 24.992], [2.466, 7.222, 20.844], [6.042, 9.861, 23.173], [6.04, 1.888, 22.983], [9.543, 9.861, 23.172], [6.06, 0.856, 19.186], [0.852, 0.722, 21.347], [0.979, 6.288, 15.513], [2.541, 8.394, 24.563], [4.288, 7.104, 24.93], [3.032, 7.175, 16.749], [9.542, 3.144, 24.565], [0.793, 5.933, 21.269], [4.292, 5.729, 23.462], [7.794, 4.295, 24.993], [7.794, 7.102, 24.933], [4.293, 1.854, 24.94], [9.612, 2.269, 20.727], [2.541, 4.613, 23.174], [5.522, 6.164, 19.07], [2.658, 5.598, 14.331], [9.543, 4.608, 23.17], [6.042, 3.144, 24.566], [9.543, 8.393, 24.564], [7.73, 6.379, 21.24], [0.792, 7.102, 24.937], [4.293, 0.482, 23.467], [2.536, 7.14, 22.979], [6.448, 8.883, 19.958], [0.793, 1.854, 24.939], [0.82, 5.404, 17.314], [9.636, 7.149, 20.878], [0.731, 9.885, 19.843], [2.544, 1.892, 22.985], [7.853, 3.312, 20.724], [0.785, 4.763, 19.182], [2.542, 3.146, 24.567], [9.802, 3.357, 18.909], [9.352, 8.776, 19.706], [2.542, 2.067, 20.84], [6.043, 4.612, 23.175], [6.043, 7.137, 22.981], [6.137, 2.225, 20.79], [4.278, 3.223, 21.147], [2.656, 3.276, 19.045], [7.797, 0.772, 21.217], [7.793, 0.479, 23.465], [0.791, 5.731, 23.463], [9.753, 0.754, 19.325], [4.134, 8.422, 20.88], [7.792, 1.852, 24.935], [0.793, 0.481, 23.466], [5.247, 5.149, 15.839], [7.794, 5.728, 23.463], [9.545, 7.137, 22.981], [6.042, 8.394, 24.563], [2.543, 9.865, 23.176], [1.114, 2.231, 12.704], [0.852, 8.472, 21.23], [6.309, 2.427, 11.998], [4.361, 9.024, 17.897], [0.377, 1.085, 15.708], [9.716, 10.03, 13.501], [3.524, 7.085, 13.156], [1.663, 3.471, 15.628], [9.886, 5.488, 14.608], [7.85, 4.612, 18.514], [4.291, 2.192, 16.036], [6.491, 9.518, 12.223], [6.455, 1.472, 16.334], [8.141, 8.599, 16.106], [9.712, 7.667, 12.678], [5.814, 3.476, 19.071], [7.803, 3.391, 15.951], [2.059, 9.742, 16.725], [3.62, 4.02, 15.242], [0.687, 9.642, 14.996], [10.191, 2.972, 14.543], [7.308, 5.376, 14.702], [4.856, 8.358, 14.077], [7.189, 6.839, 16.811], [5.114, 6.883, 17.038], [9.611, 5.963, 19.313], [2.156, 1.688, 17.036], [3.678, 2.264, 12.215], [0.879, 3.251, 20.928], [10.247, 0.728, 11.917]]}, "structure_after_r2SCAN": {"cell_angstrom": [10.5, 10.5, 30.0], "elements": "Si O Si O O O O O O Si O O O O Si Si O Si O Si O O O O Si O Si Si O O Si O O Si Si Si O O O Si O Si O O O Si Si Si Si O O O O O O O O O O O Si Si O O Si O O Si O O O O Hf O O O O O O O O O O O Hf Hf Hf O Hf O O O O O Hf Hf O O Hf O Hf O O O Hf O O O O Hf Hf O O Hf O O O O Hf Hf O O Hf Hf O O Hf O O Hf O O O Hf Hf O O O Hf O Hf O Hf O O O O O O O In O O La O O La In La O O O In In La La O O In O La O O In", "tags": "111010101100101011100001100001100000100110101101111001101110001000011100111121222112111212221112212122221211222122212111211211122111122112212222111111111111111111111111111111", "positions_angstrom": [[6.132, 9.804, 10.532], [1.024, 9.623, 11.43], [3.166, 9.273, 17.0], [9.895, 1.526, 5.935], [7.827, 7.027, 11.981], [2.95, 8.216, 5.213], [2.404, 9.103, 18.454], [3.954, 6.67, 8.638], [8.87, 2.662, 12.28], [6.543, 9.42, 13.701], [7.539, 0.433, 5.166], [5.524, 9.154, 5.138], [2.011, 7.222, 11.299], [8.316, 4.594, 7.578], [1.554, 8.579, 10.376], [4.426, 3.384, 8.461], [2.414, 4.482, 11.521], [7.216, 4.516, 8.794], [2.015, 2.328, 10.1], [0.412, 2.685, 6.478], [1.203, 8.597, 7.124], [1.874, 0.763, 8.102], [1.94, 2.366, 6.062], [6.958, 5.856, 9.718], [6.665, 6.113, 11.316], [10.326, 4.081, 5.913], [7.068, 9.426, 5.608], [8.041, 10.284, 8.208], [0.317, 2.795, 8.107], [5.456, 8.529, 9.801], [2.291, 2.847, 11.598], [9.375, 7.399, 7.158], [2.1, 6.208, 6.707], [9.219, 7.242, 5.541], [4.06, 9.236, 5.867], [2.875, 1.327, 6.912], [10.521, 5.585, 11.683], [3.12, 4.274, 8.132], [8.546, 5.795, 5.216], [7.572, 3.217, 11.518], [5.034, 0.496, 10.441], [1.636, 7.568, 5.934], [7.896, 8.547, 14.081], [5.764, 4.244, 8.107], [7.686, 3.393, 9.899], [4.942, 1.958, 11.133], [8.265, 1.59, 6.043], [4.172, 8.254, 8.86], [1.421, 5.659, 10.942], [4.678, 3.074, 10.013], [10.208, 1.02, 9.868], [0.289, 7.352, 5.008], [3.415, 0.221, 5.868], [7.048, 4.658, 12.136], [2.885, 8.931, 9.571], [9.588, 9.929, 7.872], [5.195, 6.503, 11.906], [7.53, 10.132, 9.744], [6.556, 10.828, 14.44], [7.849, 1.303, 7.622], [10.303, 8.498, 7.922], [2.657, 5.803, 8.182], [1.49, 5.767, 9.311], [7.112, 9.356, 7.24], [8.732, 4.411, 6.034], [4.313, 8.902, 7.419], [8.168, 8.371, 5.007], [0.928, 1.675, 9.088], [10.776, 8.672, 15.927], [0.228, 8.155, 9.468], [4.19, 2.051, 7.558], [7.878, 3.098, 5.542], [4.988, 10.655, 19.152], [2.99, 6.497, 18.83], [1.966, 8.549, 13.855], [8.147, 10.714, 16.872], [1.201, 4.967, 24.402], [4.682, 6.56, 20.766], [4.702, 4.967, 24.402], [1.202, 10.216, 24.402], [9.954, 2.558, 22.393], [4.795, 1.393, 20.736], [2.999, 1.13, 18.866], [8.202, 10.215, 24.402], [8.318, 10.848, 18.834], [4.603, 5.229, 19.086], [6.293, 7.826, 20.239], [4.703, 10.215, 24.402], [2.864, 7.886, 20.259], [6.453, 10.533, 22.582], [6.451, 2.56, 22.393], [9.953, 10.532, 22.582], [6.468, 1.52, 18.609], [1.246, 1.378, 20.773], [1.407, 6.984, 15.332], [2.952, 9.065, 23.973], [4.699, 7.775, 24.34], [3.278, 7.842, 16.289], [9.953, 3.816, 23.975], [1.197, 6.57, 20.706], [4.703, 6.4, 22.872], [8.204, 4.966, 24.403], [8.205, 7.774, 24.343], [4.704, 2.526, 24.349], [9.997, 2.91, 20.166], [2.952, 5.285, 22.584], [5.863, 6.853, 18.506], [2.856, 6.15, 14.118], [9.953, 5.28, 22.58], [6.453, 3.815, 23.976], [9.953, 9.065, 23.974], [8.142, 7.011, 20.614], [1.202, 7.774, 24.346], [4.704, 1.153, 22.877], [2.947, 7.811, 22.389], [6.838, 9.555, 19.415], [1.203, 2.525, 24.348], [1.416, 5.538, 16.717], [10.036, 7.768, 20.258], [1.103, 10.526, 19.295], [2.954, 2.563, 22.394], [8.256, 3.963, 20.222], [1.215, 5.33, 18.713], [2.952, 3.817, 23.977], [10.186, 3.991, 18.404], [9.718, 9.423, 19.154], [2.971, 2.711, 20.266], [6.454, 5.283, 22.584], [6.453, 7.808, 22.39], [6.55, 2.907, 20.216], [4.688, 3.895, 20.584], [3.066, 3.911, 18.523], [8.204, 1.428, 20.652], [8.204, 1.15, 22.875], [1.202, 6.402, 22.873], [10.144, 1.397, 18.752], [4.534, 9.08, 20.3], [8.203, 2.524, 24.344], [1.204, 1.153, 22.876], [5.524, 5.751, 15.536], [8.205, 6.4, 22.873], [9.956, 7.808, 22.391], [6.452, 9.066, 23.972], [2.954, 10.537, 22.585], [1.1, 2.303, 12.528], [1.228, 9.106, 20.663], [6.345, 2.194, 11.887], [4.749, 9.638, 17.341], [0.415, 1.696, 15.391], [9.839, 10.181, 13.436], [3.74, 7.614, 13.009], [2.153, 3.625, 14.662], [10.192, 6.334, 14.405], [8.245, 5.293, 17.901], [4.653, 2.864, 15.869], [6.432, 9.54, 12.082], [6.791, 2.084, 15.858], [8.777, 9.008, 15.927], [9.952, 7.873, 12.471], [6.241, 4.156, 18.544], [8.186, 4.154, 15.656], [2.514, 10.499, 16.206], [3.974, 4.58, 14.852], [1.008, 10.304, 14.673], [10.435, 3.681, 14.141], [7.538, 6.035, 14.344], [5.32, 8.44, 14.255], [7.648, 7.324, 16.501], [5.486, 7.639, 16.442], [10.143, 6.659, 18.632], [2.313, 2.39, 16.558], [3.69, 2.172, 12.145], [1.292, 3.892, 20.376], [10.163, 0.916, 11.86]]}, "run_times": ["melt and quench of 2 cells with the learned potential PET-MAD, 64 runs (174 atoms): 2,218 to 4,965 s each on 4 vCPUs (AMD EPYC, Intel Xeon).", "r²SCAN relaxation, 128 runs (174 atoms): 149 to 1,180 s each on 16 vCPUs (AMD EPYC, Intel Xeon).", "HSE06 single point, 4 runs (174 atoms): 470 to 795 s each on 16 vCPUs (AMD EPYC, Intel Xeon)."]}